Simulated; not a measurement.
{"formula": "RbK3Tl4Cl8", "space_group": "R-3m", "property": "electric field gradients and quadrupole couplings", "method": {"name": "r²SCAN+rVV10", "program": "dft", "known_error": "In our tests on 74 crystals, 83 quadrupole couplings of various elements lay typically 10% from the measured ones, and within 25% four times in five, though small ones can be far off."}, "notes": ["The gradients are for atoms at rest. Vzz is the tensor's principal value of largest size. A coupling is the size of eQVzz/h, for the isotope's tabulated quadrupole moment Q (Stone, IAEA, INDC(NDS)-0833, 2021). A site's number counts its element's sites in the structure's order.", "Spin–orbit coupling is left out, which can move the gradients at and beside Tl. In our tests it moved some heavy elements' by next to nothing, and Bi's in Bi₂Se₃ by over half.", "We haven't compared a gradient at Tl1 and Tl2 with measurement, so the known error doesn't cover it.", "The remaining notes are on the crystal's structure and ground state.", "Without spin–orbit coupling, the gap in r²SCAN+rVV10 of a halide of Tl or Pb is typically about 10% too narrow.", "With spin–orbit coupling a gap in r²SCAN+rVV10 is usually too narrow, so it needn't be nearer the real one than the gap without."], "caution": "Some of these results are doubtful; see the notes after them.", "values": {"sites": {"Rb": {"Vzz_1e21_V_per_m2": 0.34, "asymmetry": 0.0, "isotope": "87Rb", "quadrupole_coupling_size_MHz": 1.1, "highest_NQR_line_MHz": 0.549}, "K": {"Vzz_1e21_V_per_m2": -0.196, "asymmetry": 0.46, "isotope": "39K", "quadrupole_coupling_size_MHz": 0.285, "highest_NQR_line_MHz": 0.148}, "Tl1": {"Vzz_1e21_V_per_m2": -1.42, "asymmetry": 0.0}, "Tl2": {"Vzz_1e21_V_per_m2": 0.95, "asymmetry": 0.86}, "Cl1": {"Vzz_1e21_V_per_m2": 0.28, "asymmetry": 0.0, "Vzz_axis": "along c", "isotope": "35Cl", "quadrupole_coupling_size_MHz": 0.556, "highest_NQR_line_MHz": 0.278}, "Cl2": {"Vzz_1e21_V_per_m2": -0.69, "asymmetry": 0.46, "Vzz_axis": "along its bonds to Rb and Tl", "isotope": "35Cl", "quadrupole_coupling_size_MHz": 1.36, "highest_NQR_line_MHz": 0.706}}}, "structure": {"cell": {"a": 8.935, "c": 22.15}, "sites": [["Rb", "3a", 0, 0, 0], ["K", "9e", 0.5, 0, 0], ["Tl", "3b", 0, 0, 0.5], ["Tl", "9d", 0.5, 0, 0.5], ["Cl", "6c", 0, 0, 0.2534], ["Cl", "18h", 0.1636, 0.8364, 0.5853]], "relaxed_in": "r²SCAN+rVV10", "starting_structure": "a calculated one from the Alexandria database"}, "ground_state": {"method": "r²SCAN+rVV10", "program": "dft", "energy_above_hull_meV_per_atom": 24, "magnetic_order": "none"}, "notes_on_the_results": {"notes": ["By Löwdin's projections, Cl1's p orbital along the axis of Vzz holds 1.87 electrons, and the two across it 1.88 each on average; Cl2's p orbital along the axis of Vzz holds 1.87 electrons, and the two across it 1.87 each on average. These counts move charge from anions to cations, so they compare only between sites with like neighbours, and to about 0.03 electron. In our tests an imbalance of under 0.2 electron followed the gradient poorly.", "Where the asymmetry is near 1, Vzz's sign and axis say little."]}, "run_times": {"this_property": ["r²SCAN+rVV10 single point with electric field gradients (16 atoms, 108 k-points): 12 s on 16 vCPUs (Intel Xeon).", "r²SCAN+rVV10 single point (16 atoms, 108 k-points): 12 s on 16 vCPUs (Intel Xeon).", "Together these used 6.4 vCPU-minutes."]}}